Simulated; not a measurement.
{"formula": "Rb2PdI3Br", "space_group": "Amm2", "property": "band gap", "method": {"name": "HSE06, without phonons or spin–orbit coupling, but for the values that name the coupling", "program": "dft", "known_error": "In our tests on nine compounds of Pd, Pt or Ir without moments, none an oxide, fluoride or chloride, HSE06 missed the measured gap by 0.3 eV on average, either way."}, "notes": ["The change that spin–orbit coupling makes to the gap is from HSE06 made self-consistent with it.", "Coordinates of k are in the reciprocal axes of the conventional cell."], "values": {"band_gap_eV": 1.78, "gap_type": "indirect", "valence_top_at": "zone-boundary point k = (0.5, 0, 0)", "conduction_bottom_at": "zone-boundary point k = (0, 0, 1)", "least_direct_gap_eV": 2.03, "least_direct_gap_at": "zone-boundary point k = (0, 0, 1)", "band_gap_with_spin_orbit_eV": 1.7, "least_direct_gap_with_spin_orbit_eV": 1.92}, "structure": {"cell": {"a": 4.659, "b": 10.761, "c": 11.609}, "sites": [["Rb", "4d", 0, 0.2346, 0], ["Pd", "2b", 0.5, 0, 0.2491], ["I", "2b", 0.5, 0, 0.4736], ["I", "4e", 0.5, 0.2455, 0.2493], ["Br", "2b", 0.5, 0, 0.0338]], "relaxed_in": "r²SCAN+rVV10", "starting_structure": "a calculated one from the Open Quantum Materials Database"}, "ground_state": {"method": "r²SCAN+rVV10", "program": "dft", "energy_above_hull_meV_per_atom": 32, "band_gap_eV": 1.09, "band_gap_with_spin_orbit_eV": 1.0, "magnetic_order": "none"}, "run_times": {"this_property": ["HSE06 single point with band energies (7 atoms, 54 k-points, bands at 5 k-points): 35 s on 16 vCPUs (Intel Xeon).", "HSE06 single point (7 atoms, 16 k-points): 16 s on 16 vCPUs (Intel Xeon).", "HSE06+SOC single point (7 atoms, 16 k-points): 59 s on 16 vCPUs (Intel Xeon).", "Together these used 29 vCPU-minutes."]}}